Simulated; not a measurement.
{"material": "amorphous La₅₆Hf₄₄ oxynitride with 13% N", "nominal_atomic_percent": {"Hf": 16.83, "La": 21.41, "N": 8.03, "O": 53.73}, "how_its_cells_were_made": "The learned potential PET-MAD-S 1.6 cooled 6 melts of about 101 atoms (starting temperature 4400 to 4500 K) at 97 to 99 K/ps, with its pressure corrected to DFT's, to 45% of their starting temperature, and then to 300 K in a few ps. VASP, in r²SCAN+rVV10 without spin, then relaxed each glass's atoms and volume at 0 K. Springs kept the hot anions from pairing. So fast a quench leaves more disorder than a real glass has, and the composition may really crystallise or unmix.", "cell": "Number 2 of 6. One cell's values scatter about the glass's.", "atoms_in_the_cell": {"Hf": 17, "La": 22, "N": 8, "O": 55}, "structure": {"method": "A learned potential's quench, last relaxed in r²SCAN+rVV10 by our DFT code.", "cubic_cell_side_angstrom": 11.699, "positions_angstrom": {"Hf": [[0.1, 9.71, 3.36], [1.66, 10.03, 6.25], [1.56, 7.16, 0.92], [10.17, 8.2, 0.58], [3.24, 11.08, 9.73], [8.2, 5.8, 2.58], [0.69, 2.32, 11.12], [7.69, 1.62, 6.88], [4.17, 8.1, 7.7], [8.62, 4.56, 7.61], [9.98, 10.04, 6.78], [3.44, 2.87, 3.64], [0.48, 1.12, 2.5], [9.38, 2.5, 1.2], [5.0, 7.93, 10.89], [1.0, 0.81, 8.33], [0.95, 10.84, 0.18]], "La": [[8.62, 11.25, 3.92], [7.36, 9.13, 1.57], [1.17, 4.46, 7.32], [8.6, 7.68, 8.95], [4.94, 11.65, 5.12], [10.86, 5.23, 10.56], [9.41, 0.23, 10.33], [3.3, 5.01, 10.3], [2.46, 7.13, 4.76], [0.68, 8.33, 9.25], [6.48, 8.12, 4.98], [5.32, 4.66, 5.99], [6.69, 2.64, 3.12], [3.68, 9.7, 2.28], [4.14, 1.55, 0.49], [6.47, 10.63, 8.69], [4.78, 5.91, 2.26], [4.61, 2.24, 8.37], [10.42, 6.9, 5.67], [7.08, 4.03, 10.92], [0.13, 4.7, 2.79], [10.97, 1.77, 5.4]], "N": [[11.19, 11.65, 3.87], [11.36, 0.7, 0.53], [0.17, 9.0, 5.25], [6.81, 3.45, 7.61], [8.6, 2.23, 11.1], [8.05, 4.01, 1.54], [6.85, 7.28, 2.87], [2.25, 8.33, 7.2]], "O": [[5.83, 0.64, 7.14], [1.98, 2.16, 0.99], [0.99, 2.23, 6.96], [2.9, 10.28, 4.76], [2.75, 11.47, 7.71], [2.23, 5.52, 1.77], [6.7, 4.78, 3.99], [7.15, 1.19, 4.88], [2.96, 11.07, 0.05], [1.39, 6.57, 10.58], [7.94, 0.78, 8.63], [5.44, 9.43, 0.55], [8.13, 6.26, 6.75], [11.28, 1.49, 9.53], [9.27, 0.21, 6.14], [3.55, 4.83, 4.26], [9.86, 5.79, 3.66], [1.1, 10.67, 9.8], [6.64, 8.42, 9.8], [8.82, 9.12, 5.45], [4.46, 2.45, 5.28], [6.38, 10.17, 3.71], [5.44, 9.47, 6.86], [0.66, 5.55, 5.17], [4.82, 3.19, 10.57], [3.43, 4.26, 7.98], [4.29, 0.97, 2.92], [11.17, 3.58, 0.5], [8.57, 5.21, 9.54], [1.43, 10.93, 2.16], [9.07, 9.73, 11.58], [4.2, 6.82, 9.26], [9.29, 2.97, 6.51], [8.64, 6.98, 0.92], [11.33, 6.43, 1.1], [3.37, 7.92, 0.5], [10.74, 2.56, 2.97], [0.43, 8.94, 0.2], [0.07, 11.16, 7.13], [2.3, 1.41, 9.89], [10.65, 8.29, 7.68], [4.22, 7.85, 3.52], [8.29, 1.1, 2.22], [4.63, 3.44, 2.03], [4.64, 6.87, 6.19], [10.12, 9.13, 2.49], [10.71, 5.25, 7.79], [10.41, 7.52, 10.34], [1.06, 3.94, 9.88], [8.81, 10.01, 8.38], [5.39, 6.07, 11.6], [4.92, 0.39, 9.94], [4.11, 9.35, 9.46], [1.5, 2.41, 3.78], [1.53, 8.25, 2.71]]}}, "density": {"method": "The volume that VASP's r²SCAN+rVV10 gave after the learned potential's quench.", "known_error": "It was 4% from the measured density (root mean square) in 45 oxide glasses and dense films.", "g_per_cm3": 7.34}, "thermal_conductivity": {"method": "Calculated by the harmonic theory of Allen and Feldman, in r²SCAN+rVV10 without spin, by our plane-wave PAW DFT code. That relaxed the cell's atoms again at its volume, to 0.003 eV/Å, and found its force constants by perturbation theory, at 500 eV and Γ. They were interpolated to 4×4×4 wavevectors, with the long-ranged forces of the Born charges. A mode's diffusivity sums its couplings to the others by the heat flux, and we gave that sum's delta function a Gaussian's standard deviation of 0.88 meV, which is four spacings of the lower half of the modes. The modes have Bose–Einstein statistics, and the structure is frozen at every temperature. Anharmonicity, the long free paths of sound waves, any electrons' heat and a film's interfaces are left out.", "known_error": "It usually reads low, and it failed its check on films. For about 55 bulk oxide glasses at room temperature, it gave a median 0.8 of the measured value, and 0.65 to 1.1 for eight in ten. About a quarter of those were measured as diffusivities, which we multiplied by our own heat capacities. For 19 oxide and nitride films the median was 0.8 too, but that range was 0.5 to 1.6, and it predicted the changes between one laboratory's films no better than assuming none. In–Zn and In–Ga–Zn oxides read 0.45 to 0.75, and no oxide of Hf or Zr could be checked. Other temperatures are nearly unchecked, and the cold values can be much lower still, as Si₃N₄'s was at 100 K.", "at_300_k_w_per_m_k": 0.708, "along_x_y_and_z_at_300_k_w_per_m_k": [0.694, 0.715, 0.716], "by_temperature_w_per_m_k": {"100 K": 0.4, "150 K": 0.523, "200 K": 0.609, "250 K": 0.668, "300 K": 0.708, "400 K": 0.756, "500 K": 0.782, "600 K": 0.797}}, "dielectric_response": {"method": "Perturbation theory in r²SCAN+rVV10 by our DFT code, on a shifted 2×2×2 mesh, with the ions' part from the harmonic modes at Γ. One soft mode can dominate that part in a cell.", "known_error": "These weren't themselves checked against measurements. In 356 oxide cells both constants were a median 2% above those of a method in VASP, whose static constant erred by about 25% against measured oxides. That one was 1.6 to 1.8 times too high for five of nine films with much La or Zr, and only 0.4 to 0.6 of the four highest measured constants, those of Nb₂O₅, SrTa₂O₆, LaLuO₃ and a bismuth borate.", "electronic_dielectric_constant": 4.48, "static_dielectric_constant": 25.1, "mean_born_charges_e": {"Hf": 4.54, "La": 4.12, "N": -3.15, "O": -2.59}}, "run_times": ["r²SCAN+rVV10 relaxation, perturbation theory with a field and Allen–Feldman sums in our DFT code (102 atoms): 959 s on 16 vCPUs (AMD EPYC)."]}